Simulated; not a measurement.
{"step": "Mo((CH3)3CN)2* → Mo(CH3C(CH2)(CH3)N)((CH3)3CN)* + H*", "face": "Mo(111)", "about": "Part of a network of reactions for the thermal atomic layer deposition of Mo on itself. The slab was cut from the crystal at rev-vdW-DF2's lattice (a = 3.149 Å), and is 9.7 Å thick, with its lowest 50% of atoms held. In rev-vdW-DF2 its surface energy is 8% above that of the lowest face that was tried, (110). In rev-vdW-DF2's tests of this slab with Cl, CO and an adatom, a finer k-mesh than the energies' moved an energy of adsorption by up to 0.03 eV (1.5%), a wider cell (where the site was the same) by 0.010 eV (0.6%), and more held layers by 0.06 eV (3.7%), where the percentages are of those energies' mean size.", "method": "Plane-wave PAW DFT in our DFT code. rev-vdW-DF2 made the structures and vibrations, from starts that learned potentials proposed, and r²SCAN+rVV10, optB88-vdW and RPBE are single points on those structures. optB88-vdW is close kin to rev-vdW-DF2, so their agreement shows little, and RPBE has no dispersion, so it binds large fragments too weakly. A star marks what is adsorbed. Each fragment is alone in its cell on a clean face, where a film that grows is crowded and rough. Energies are electronic, with no zero-point energy unless they say so. The slab is Mo108, with its lowest 54 atoms held, in a cell of 1.55 nm² by 27.5 Å, with a dipole correction. Its k-mesh is 2×2 shifted for structures and 2×2 shifted for energies, which are extrapolated from a Gaussian smearing of 0.2 eV. Each energy had a search for lower electronic states. rev-vdW-DF2's also tested for a magnet, and the other methods have spin only where it found one. Wavenumbers are with the slab held still, so by the reduced mass the stretch of a bond to one of its atoms is too low, by up to about half where that atom is much the lighter. Reactants and products are each at their lowest found, and apart, from runs that aren't among those timed here. Atoms count as bonded within 1.22 times the sum of their covalent radii plus 0.1 Å, and hollows of different stacking aren't told apart.", "search": "The learned potential PET-MAD began 18 scans and 40 guesses with the bonds half made, and refined the lowest, which it also tried at 24 other places. Another learned potential climbed from 32 copies of the lowest tops. DFT tried 3 of the lowest paths, and a lower one may exist. Moves between sites and conformers are taken to be faster than the step. One calculator jumped between all these structures, which is the likely cause of any warning on its trajectory's energy.", "known_errors": ["Against 15 barriers of small molecules on Ru, Rh, Ir and NiAl, derived from measurements (three are those of functionals that match molecular beams, one of them RPBE), the mean absolute error was 0.41 eV (46% of the mean size) in rev-vdW-DF2, 0.50 (55%) in r²SCAN+rVV10, 0.35 (39%) in optB88-vdW and 0.16 (18%) in RPBE. On average rev-vdW-DF2 put the 7 from the gas 0.56 eV (77%) too low, the 5 splittings on the surface 0.29 eV (31%) too low and the 3 recombinations 0.28 eV (22%) too high. In rev-vdW-DF2, 29 differences between them of over 0.2 eV (0.87 on average) were 58% off, and 86% had the right sign. So rev-vdW-DF2 missed our pass mark (0.2 eV and 25%, with differences under 50% off and 85% right in sign). RPBE met it. Trends between faces are barely tested. No measured case had a halogen, a precursor or a large ligand, or was on Mo or a silicide.", "In all 26 whole reactions that were checked against tabulated enthalpies (of metal halides, carbonyls and RuO₄), all four methods put the way from the gaseous precursor to the film too far uphill, by a mean 1.6 to 1.9 eV a molecule (47% to 57% of the mean size). Their spread doesn't show this error, and how it's shared among the steps is unknown.", "A random 162 steps were searched again on PET-MAD alone, about three times as hard and from another seed. In rev-vdW-DF2 its top was over 0.1 eV lower (about 14% of a typical barrier) in 24, and that much higher in 11. Only 10 of the lower ones were converged saddles that lead to the products, and those were at most 0.5 eV lower.", "As a test of the program alone, VASP made r²SCAN+rVV10 single points on the same structures for 1099 steps of smaller fragments without spin. Its barriers differed from our DFT code's by a mean 0.004 eV (0.6% of their mean size), and by at most 0.03."], "outcome": "The top is a saddle that was converged on DFT's forces, with a negative curvature along its mode. DFT relaxations from its two sides gave the structures before and after it. Those could stop at 0.05 eV/Å, so either may be a shelf and no true minimum.", "top_above_the_reactants_eV": {"rev-vdW-DF2": 0.75, "r²SCAN+rVV10": 0.83, "optB88-vdW": 0.82, "RPBE": 0.85, "range": "0.10 eV, 12% of their mean size (0.08 eV without RPBE)"}, "reaction_energy_eV": {"rev-vdW-DF2": -0.08, "r²SCAN+rVV10": -0.1, "optB88-vdW": -0.09, "RPBE": -0.04, "range": "0.06 eV, of values near zero (0.02 eV without RPBE)", "signs": "agree"}, "rates": {"about": "By transition-state theory, at kT/h over the highest in free energy of the top and the two sides, with no tunnelling, diffusion or count of equivalent paths. Where two fragments meet, a constant is per site, and is to be multiplied by both coverages. The adsorbate's atoms vibrate harmonically on a rigid slab, with imaginary modes and those under 50 cm⁻¹ raised to that, which understates the entropy of what is loosely bound.", "°C": [200, 300, 400], "forward": {"rev-vdW-DF2_zero_point_change_to_the_top_eV": -0.2, "rev-vdW-DF2_prefactor_over_the_top_at_300_°C_per_s": "4.6e+12", "log10_rate_constant_per_s": {"rev-vdW-DF2": [6.7, 7.8, 8.6], "r²SCAN+rVV10": [5.9, 7.1, 8.0], "optB88-vdW": [6.0, 7.2, 8.1], "RPBE": [5.7, 7.0, 7.9], "range": [1.0, 0.8, 0.7], "range_without_RPBE": [0.8, 0.7, 0.6]}}, "backward": {"rev-vdW-DF2_zero_point_change_to_the_top_eV": -0.02, "rev-vdW-DF2_prefactor_over_the_top_at_300_°C_per_s": "4.5e+12", "log10_rate_constant_per_s": {"rev-vdW-DF2": [3.9, 5.5, 6.6], "r²SCAN+rVV10": [2.9, 4.6, 5.8], "optB88-vdW": [3.2, 4.9, 6.0], "RPBE": [3.3, 5.0, 6.1], "range": [1.0, 0.9, 0.8], "range_without_RPBE": [1.0, 0.9, 0.8]}}}, "in_rev-vdW-DF2": {"apart": {"Mo((CH3)3CN)2*": "Mo to 7 Mo; C to 1 Mo (×2); N to 2 Mo (×2)", "Mo(CH3C(CH2)(CH3)N)((CH3)3CN)*": "Mo to 7 Mo; C to 1 Mo; N to 2 Mo (×2)", "H*": "H to 2 Mo"}, "along_the_path": {"before": {"eV_against_the_top_on_the_structures_mesh": -0.74, "parting_C16–H18_Å": 1.12, "bonded": "Mo to 7 Mo; C to 1 Mo (×2); N to 2 Mo (×2)"}, "top": {"eV_against_the_top_on_the_structures_mesh": 0.0, "parting_C16–H18_Å": 1.61, "bonded": "Mo to 7 Mo; N to 2 Mo (×2); C to 1 Mo; H to 1 Mo"}, "after": {"eV_against_the_top_on_the_structures_mesh": -0.78, "parting_C16–H18_Å": 2.83, "bonded": "Mo to 7 Mo; C to 1 Mo (×2); N to 2 Mo (×2); H to 2 Mo"}}, "at_the_top": {"bonds_to_the_slab_Å": {"Mo1–Mo(s)": [2.49, 2.63, 2.86, 2.9, 2.96, 3.01, 3.23], "N15–Mo(s)": [2.09, 2.21], "C16–Mo(s)": [2.24], "H18–Mo(s)": [1.84], "N29–Mo(s)": [2.09, 2.18]}, "own_bonds_Å": {"C2–C6": 1.54, "C6–C7": 1.54, "C6–C11": 1.53, "Mo1–N15": 2.04, "C6–N15": 1.49, "C16–C20": 1.54, "C20–C21": 1.54, "C20–C25": 1.54, "Mo1–N29": 2.06, "C20–N29": 1.49}, "bader_charge_e": -1.63, "bader_charges_e": {"Mo1": 0.61, "C2": -0.05, "C6": 0.36, "C7": 0.0, "C11": 0.01, "N15": -1.23, "C16": -0.25, "C20": 0.36, "C21": 0.02, "C25": -0.0, "N29": -1.22}, "work_function_eV": {"clean": 4.27, "with_it": 3.51}, "d_band_centre_of_the_bonded_atoms_when_clean_eV": -0.16, "largest_move_of_a_slab_atom_Å": 0.14, "wavenumbers_cm-1": "1140i 63 77 81 102 118 134 142 167 179 190 216 217 227 246 252 261 272 293 312 336 350 360 376 443 456 482 504 507 518 551 563 736 768 801 879 893 901 906 920 932 953 972 986 1025 1037 1087 1141 1143 1169 1191 1202 1217 1283 1330 1335 1337 1353 1359 1394 1415 1420 1423 1429 1435 1438 1442 1446 1480 1512 2665 2720 2812 2893 2908 2920 2926 2960 2966 2974 2981 2987 2989 2992 2996 2999 3002", "structure_Å": "Mo1 0.00 0.00 0.96; C2 -3.11 -2.61 2.46; H3 -3.09 -3.51 1.79; H4 -3.57 -2.94 3.41; H5 -3.73 -1.77 2.07; C6 -1.67 -2.11 2.66; C7 -0.81 -3.25 3.24; H8 0.22 -2.91 3.39; H9 -0.80 -4.11 2.54; H10 -1.21 -3.60 4.21; C11 -1.69 -0.93 3.64; H12 -0.67 -0.59 3.86; H13 -2.27 -0.09 3.23; H14 -2.15 -1.23 4.60; N15 -1.09 -1.69 1.37; C16 0.72 4.15 2.11; H17 -0.41 4.22 2.09; H18 1.77 4.70 1.02; H19 1.06 4.86 2.89; C20 1.10 2.71 2.48; C21 0.19 2.25 3.63; H22 0.25 2.95 4.48; H23 0.50 1.25 3.98; H24 -0.86 2.20 3.30; C25 2.56 2.66 2.94; H26 3.24 3.03 2.15; H27 2.85 1.63 3.19; H28 2.71 3.29 3.84; N29 0.93 1.80 1.31; Mo(s) 0.17 -0.15 -1.52; Mo(s) 2.39 -1.44 -0.66; Mo(s) 0.20 2.48 -0.63; Mo(s) -2.09 -1.49 -0.60; Mo(s) 0.18 -2.76 0.09; Mo(s) -2.16 1.20 0.05; Mo(s) 2.47 1.13 0.07; Mo(s) 0.19 5.01 0.12"}}, "notes": ["Whatever has over nine atoms other than H is in a wider cell than the rest. Each energy is taken against its own cell's clean slab."], "run_times": ["a search for a fragment's poses with the learned potential PET-MAD (137 atoms): 1,118 s on 16 vCPUs (AMD EPYC).", "a search for a step's saddles with the learned potential PET-MAD (137 atoms): 669 s on 16 vCPUs (AMD EPYC).", "rev-vdW-DF2 search for a saddle and its ends in our DFT code, with the learned potential PET-MAD choosing the steps (137 atoms): 2,017 s on 16 vCPUs (AMD EPYC).", "rev-vdW-DF2 relaxation of a slab in our DFT code (108 atoms): 110 s on 16 vCPUs (AMD EPYC).", "rev-vdW-DF2 single point on a slab in our DFT code, with a search for lower electronic states, 3 runs (108 to 137 atoms): 54 to 739 s each on 16 vCPUs (AMD EPYC).", "r²SCAN+rVV10 single point on a slab in our DFT code, with a search for lower electronic states, 2 runs (108 to 137 atoms): 330 to 437 s each on 16 vCPUs (Intel Xeon).", "optB88-vdW single point on a slab in our DFT code, with a search for lower electronic states, 2 runs (108 to 137 atoms): 64 to 92 s each on 16 vCPUs (AMD EPYC).", "RPBE single point on a slab in our DFT code, with a search for lower electronic states, 2 runs (108 to 137 atoms): 70 to 169 s each on 16 vCPUs (AMD EPYC, Intel Xeon).", "searches for saddles and their ends with a learned potential, and not DFT (137 atoms): 32 s on one shared H100.", "rev-vdW-DF2 force constants of an adsorbate by finite differences in our DFT code, 5 runs (137 atoms): 1,654 to 2,772 s each on 16 vCPUs (AMD EPYC, Intel Xeon)."]}